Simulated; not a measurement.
{"formula": "C19H15N3O", "space_group": "P-1", "property": "refractive index and optical absorption", "method": {"name": "r²SCAN+rVV10 by independent particles, moved to HSE06's gap, without excitons, local fields, phonons or spin–orbit coupling", "program": "dft", "known_error": "In our tests on three crystals of molecules or rare-gas atoms the refractive index was 6 to 9% too high, partly because their relaxed cells are denser than the measured ones."}, "notes": ["Local fields, which are strong in a molecule or a molecular ion, would lower the index most along its bonds, and can halve the birefringence, though they hardly changed a carbonate's.", "The onsets rest on HSE06's gap, which is too narrow in such crystals, and leave out excitons, which lower a real edge and so take back much of that error, or reverse it. In our two tests, that gap lay 0.3 and 0.4 eV above the measured edge of absorption.", "Coordinates of k are in the reciprocal axes of the conventional cell.", "The remaining notes are on the crystal's structure and ground state.", "In a crystal of molecules, the gap in r²SCAN+rVV10 was typically 35 to 45% narrower than by G₀W₀ in our tests."], "structure": {"cell": {"a": 7.24, "b": 7.704, "c": 12.844, "alpha": 81.6, "beta": 86.58, "gamma": 83.24}, "sites": [["C", "2i", 0.0623, 0.3084, 0.2834], ["C", "2i", 0.1549, 0.0687, 0.1708], ["C", "2i", 0.1894, 0.3257, 0.027], ["C", "2i", 0.2019, 0.1438, 0.0593], ["C", "2i", 0.2074, 0.168, 0.262], ["C", "2i", 0.2315, 0.1842, 0.5989], ["C", "2i", 0.2159, 0.7658, 0.131], ["C", "2i", 0.2389, 0.3923, 0.9242], ["C", "2i", 0.2318, 0.0136, 0.3504], ["C", "2i", 0.247, 0.0174, 0.4573], ["C", "2i", 0.258, 0.0265, 0.987], ["C", "2i", 0.2591, 0.8567, 0.3063], ["C", "2i", 0.2983, 0.2767, 0.8523], ["C", "2i", 0.2782, 0.829, 0.0174], ["C", "2i", 0.2831, 0.856, 0.5224], ["C", "2i", 0.3051, 0.0962, 0.8834], ["C", "2i", 0.2952, 0.6954, 0.3705], ["C", "2i", 0.3056, 0.7, 0.478], ["C", "2i", 0.3851, 0.2443, 0.2395], ["H", "2i", 0.0026, 0.0634, 0.1828], ["H", "2i", 0.0674, 0.7465, 0.1369], ["H", "2i", 0.1276, 0.1069, 0.6429], ["H", "2i", 0.1417, 0.4165, 0.0827], ["H", "2i", 0.1976, 0.322, 0.6091], ["H", "2i", 0.1988, 0.7707, 0.9642], ["H", "2i", 0.2338, 0.5329, 0.8991], ["H", "2i", 0.2938, 0.85, 0.6064], ["H", "2i", 0.2952, 0.6398, 0.1589], ["H", "2i", 0.3384, 0.3293, 0.7723], ["H", "2i", 0.3135, 0.5714, 0.3391], ["H", "2i", 0.332, 0.5767, 0.5302], ["H", "2i", 0.3516, 0.0056, 0.8276], ["H", "2i", 0.3707, 0.135, 0.6263], ["H", "2i", 0.424, 0.7796, 0.0034], ["O", "2i", 0.2245, 0.1779, 0.4888], ["N", "2i", 0.052, 0.5797, 0.7014], ["N", "2i", 0.2521, 0.893, 0.1979], ["N", "2i", 0.4725, 0.7006, 0.7744]], "relaxed_in": "r²SCAN+rVV10", "starting_structure": "a measured one from the Crystallography Open Database"}, "values": {"refractive_index_at_long_wavelengths": 1.79, "electronic_permittivity": 3.19, "refractive_index_at_589_nm": 1.83, "refractive_index_at_589_nm_by_polarisation": {"at 6° from a": 1.65, "at 48° from c": 1.9, "at 42° from b": 1.93}, "birefringence_at_long_wavelengths": 0.245, "birefringence_at_589_nm": 0.28, "abbe_number": 24, "onset_of_direct_absorption_at_1_per_μm_eV": 3.95, "onset_above_band_gap_eV": 0.01, "onset_of_direct_absorption_at_10_per_μm_eV": 4.83, "direct_absorption_at_589_nm_per_μm": 0, "efficiency_of_an_ideal_solar_cell_0.5_μm_thick_by_direct_absorption_percent": 0.0}, "ground_state": {"method": "r²SCAN+rVV10", "program": "dft", "energy_above_hull_meV_per_atom": 254, "magnetic_order": "none"}, "notes_on_the_results": {"notes": ["Every transition is moved up by 0.83 eV, which makes the least direct gap 3.95 eV, as in HSE06. That is also its band gap, to within 0.02 eV.", "The transition across r²SCAN+rVV10's least direct gap, at the zone-boundary point k = (0.5, 0.5, 0.5), is weak: its Kane energy 2|p|²/m is 0.35 eV, as a mean over polarisations. The first transition at that point whose mean Kane energy is 1 eV or more lies 1.45 eV higher.", "Some polarisation reaches 1 per μm at 3.95 eV, and at 4.39 eV all of them do, a spread of 0.44 eV. The first polarisation lies at 6° from c and the last at 40° from a, 72° apart.", "Up to 11 eV, the mean ε₂, smoothed by 0.1 eV, has peaks of 0.76 at 4.4 eV, 4.1 at 5.5 eV, 5.6 at 6.2 eV and 2.0 at 8.3 eV.", "The remaining notes are on the crystal's structure and ground state.", "Its volume ends 8% smaller than in the measured structure from which it began. The calculation leaves out thermal and zero-point expansion."]}, "run_times": {"this_property": ["HSE06 single point with band energies (76 atoms, 8 k-points, bands at 4 k-points): 39 s on 32 vCPUs (Intel Xeon).", "r²SCAN+rVV10 single point with independent-particle optics (76 atoms, 32 k-points, 16-point k-mesh for the optics, 288 bands, k·p interpolation between the k-points): 46 s on 16 vCPUs (AMD EPYC).", "r²SCAN+rVV10 single point with independent-particle optics (76 atoms, 32 k-points, 1 k-point for the optics, 104 empty bands): 82 s on 16 vCPUs (Intel Xeon).", "Together these used 55 vCPU-minutes."]}}